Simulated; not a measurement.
{"formula": "La3AcRu", "space_group": "C2/m", "property": "relaxed structure and formation energy", "method": {"name": "r²SCAN", "program": "dft", "known_error": "On alloys and other crystals with few anions or none in our tests, it missed measured formation enthalpies by 0.05 eV per atom and volumes by 1.5% on average."}, "notes": ["A learned potential took the relaxation's first steps, and DFT finished it. No distortion of lower symmetry was looked for, except any that an order of spins or orbitals brings, so the crystal may be unstable against one.", "The values with spin–orbit coupling rest on a further run, with no atom moved. All the others leave it out.", "The hull is built from a list of measured and predicted phases of these elements, in the same method. Most of those were relaxed by a learned potential and then loosely by DFT, which in a few left the potential's cell as it was.", "In our tests the cohesive energies of 22 transition metals missed by 0.4 eV per atom on average, and a compound carries its elements' errors in proportion.", "The states at the Fermi level are averaged over about 0.1 eV.", "A label such as La1 counts that element's sites, in the structure's order.", "The formation energy is relative to double hcp La, fcc Ac and hcp Ru.", "Our list of phases has no other structure of this formula, so none was compared.", "Actinium has no stable isotope, so this crystal is radioactive."], "structure": {"cell": {"a": 12.664, "b": 8.852, "c": 8.86, "beta": 133.64}, "sites": [["La", "4i", 0.0355, 0, 0.3264], ["La", "8j", 0.2496, 0.2114, 0.2069], ["Ac", "4i", 0.4533, 0, 0.739], ["Ru", "4i", 0.2386, 0, 0.8624]], "relaxed_in": "r²SCAN", "before_relaxation": {"source": "a guess, made by putting other elements into another crystal's structure, and relaxing or resizing it with learned potentials", "space_group": "C2/m", "cell": {"a": 12.165, "b": 9.078, "c": 8.3, "beta": 130.71}, "sites": [["La", "4i", 0.0313, 0, 0.3152], ["La", "8j", 0.2454, 0.2136, 0.2068], ["Ac", "4i", 0.4573, 0, 0.7342], ["Ru", "4i", 0.2378, 0, 0.8364]]}}, "values": {"formation_energy_eV_per_atom": -0.234, "energy_above_hull_meV_per_atom": 0, "cohesive_energy_eV_per_atom": 4.56, "band_gap_eV": 0.0, "states_at_fermi_level_per_eV_per_atom": 1.08, "unenhanced_sommerfeld_coefficient_mJ_per_K2_per_mol_of_atoms": 2.54, "density_g_per_cm3": 6.88, "volume_Å3_per_atom": 35.94, "magnetic_order": "none", "formation_energy_with_spin_orbit_eV_per_atom": -0.234, "band_gap_with_spin_orbit_eV": 0.0, "states_at_fermi_level_with_spin_orbit_per_eV_per_atom": 1.07, "dimensions_of_bonding": 3, "is_polar": false, "nearest_neighbours_Å": {"La–Ru": 2.61, "Ac–Ru": 2.95}, "neighbours": {"La1": "2 Ru at 2.61 and 3.51 Å, 9 La at 3.75 to 3.99 Å and 1 Ac at 3.83 Å", "La2": "2 Ru at 2.66 and 3.50 Å, 6 La at 3.74 to 3.99 Å and 4 Ac at 3.88 to 4.04 Å", "Ac": "2 Ru at 2.95 and 3.56 Å, 9 La at 3.83 to 4.04 Å and 1 Ac at 3.90 Å", "Ru": "6 La (3 at 2.61 to 2.66 and 3 at 3.50 to 3.51 Å) and 2 Ac at 2.95 and 3.56 Å"}, "lowest_mixture_of_other_formulas": [{"formula": "La4Ru", "space_group": "I4_1/amd", "share_of_atoms": 0.667, "formation_energy_eV_per_atom": -0.244, "structure_is_from": "Alexandria"}, {"formula": "LaAc3Ru", "space_group": "C2/m", "share_of_atoms": 0.333, "formation_energy_eV_per_atom": -0.208, "structure_is_from": "Alexandria"}], "energy_above_that_mixture_meV_per_atom": -2}, "notes_on_the_results": {"notes": ["No lower state came from starting with parallel or opposed spins."]}, "run_times": {"relaxation_and_ground_state": ["The learned potential PET-MAD, first guess at the structure, which DFT may not use (10 atoms): 9 s on 4 vCPUs (AMD EPYC).", "r²SCAN single point, 3 runs (10 atoms): from 31 s (100 k-points, light settings) to 1.9 min (3×3×3 k-mesh, spin-polarised) on 4 vCPUs (Intel Xeon), summing to 3.4 min.", "r²SCAN single point, 16 runs (spin-polarised, light settings): from 50 s to 6.2 min (both of those: 10 atoms, 100 k-points) on 16 vCPUs (Intel Xeon), summing to 50 min.", "r²SCAN relaxation, 3 runs (10 atoms): from 90 s (256 k-points, 4 steps) to 3.0 min (108 k-points, 10 steps) on 16 vCPUs (Intel Xeon), summing to 6.8 min.", "r²SCAN single point with band energies (10 atoms, 5×5×5 k-mesh, bands at 164 k-points): 39 s on 16 vCPUs (Intel Xeon).", "r²SCAN single point with density of states (10 atoms, 60 k-points, 480-point k-mesh for the density of states): 24 s on 16 vCPUs (Intel Xeon).", "r²SCAN+SOC single point with density of states (10 atoms, 60 k-points, 480-point k-mesh for the density of states): 5.9 min on 16 vCPUs (Intel Xeon).", "Together these used 17 vCPU-hours."]}}